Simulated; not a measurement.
{"formula": "CsLaP4O12", "space_group": "P2_1", "property": "the gap and the moments in HISS, a hybrid with two range separations", "method": {"name": "a middle-range hybrid, starting from the crystal as relaxed in r²SCAN", "program": "dft", "run_in": "HISS", "in_general": "HISS has exact exchange only at middle range (Lucero et al., 2012). Spin–orbit coupling and zero-point motion are left out. Allowing for those, in our tests it usually beat HSE06 in main-group semiconductors above 1.5 eV (tetrahedral ones mostly within 0.3), copper and silver halides, and wide-gap ionic crystals, though there it stays too narrow. Narrower gaps were too wide, and transition-metal oxides' by up to 3 eV. The DFT code gives the levels and the moments, and our own scripts find the band edges among them.", "caveats": ["The authors of HISS fitted its three parameters partly to the band gaps of a small set of solids, and this crystal may have been among them."]}, "notes": ["The DFT code calculated the crystal as relaxed in r²SCAN, with no atom moved, in HISS, which has exact exchange only at middle range, on PBE: at most 36%, where two electrons are 0.8 Å apart, and none where they meet or are far apart."], "structure": {"cell": {"a": 7.262, "b": 9.34, "c": 8.883, "beta": 99.41}, "sites": [["Cs", "2a", 0.173, 0.0025, 0.1777], ["La", "2a", 0.2968, 0.837, 0.6973], ["P", "2a", 0.1479, 0.4621, 0.5441], ["P", "2a", 0.1956, 0.41, 0.2278], ["P", "2a", 0.4158, 0.6111, 0.072], ["P", "2a", 0.4392, 0.2299, 0.6267], ["O", "2a", 0.0038, 0.8674, 0.8161], ["O", "2a", 0.0355, 0.8883, 0.4897], ["O", "2a", 0.1591, 0.5979, 0.6316], ["O", "2a", 0.2281, 0.4917, 0.3893], ["O", "2a", 0.2291, 0.5382, 0.1157], ["O", "2a", 0.2926, 0.3546, 0.6406], ["O", "2a", 0.3445, 0.2999, 0.2312], ["O", "2a", 0.3458, 0.0893, 0.5931], ["O", "2a", 0.3557, 0.6826, 0.924], ["O", "2a", 0.424, 0.783, 0.4676], ["O", "2a", 0.427, 0.0068, 0.9102], ["O", "2a", 0.4559, 0.7346, 0.1984]], "relaxed_in": "r²SCAN", "starting_structure": "a measured one from the Crystallography Open Database"}, "values": {"band_gap_by_HISS_in_eV": 8.1, "excess_of_the_least_direct_gap_over_the_band_gap_by_HISS_in_eV": 0.01}, "notes_on_the_results": {"notes": ["Band gap (HISS): 8.10 eV, indirect, from a point near k = (0.2, 0.25, 0.3) to Γ. The least direct gap is 8.11 eV, at Γ. r²SCAN's own gap is 6.07 eV, and direct, at a point near k = (0.16, 0.22, 0.4). Here k is in the reciprocal axes of the conventional cell."]}, "run_times": {"this_calculation": ["HISS single point with band energies (36 atoms, 12 k-points, bands at 9 k-points): 7.9 min on 16 vCPUs (Intel Xeon)."]}}